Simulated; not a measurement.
{"formula": "Nd2Co15Ga2", "space_group": "R-3m", "property": "orbital make-up of the electronic states", "method": {"name": "r²SCAN, with Löwdin's projections of the states", "program": "our DFT code", "known_error": "In our tests on 61 crystals, our DFT code and VASP agreed within 0.05 eV on a centre and 1 point on a share nine times in ten, but another choice of orbitals often changes a share by 10 to 60% of itself, and typically moves a centre by 0.1 eV, or by 0.3 for an early metal's d and 0.7 for a metal's p."}, "notes": ["Our DFT code projects the states on free atoms' orbitals, made orthogonal by Löwdin's method, and our own script averages over energy, so counts and shares are approximate.", "A shell's centre is the mean energy of the middle 80% of its filled states, over all its element's atoms, and its marks are the means around their 10% and 90% points. Its count includes its share of the bonds, so a formally empty shell has one too.", "Energies are from the Fermi level, and states are counted down to −12 eV, or −17 for Nd 5d, Ga 4s and Ga 4p. A shell may have gaps between its marks, so its centre is a mean and needn't be a level. Weight in a distant band can pull a mark far out, and the centre too.", "Densities of states are of both spins, and are converged to about 5%, except beside narrow peaks and in dips. Those at the Fermi level are averaged over about 0.1 eV, so beside a steep edge they take in its tail.", "The rest of the states lies in shells that aren't named, such as most elements' outer s, or in no orbital, as between the atoms. Most metals' empty p shells aren't projected on, so their neighbours' counts and shares take in part of that weight.", "The d shell of Nd is wide enough to take in part of the neighbours' states, so its weight in the filled states and at the Fermi level can be too high.", "The remaining notes are on the crystal's structure and ground state.", "Nd is calculated as trivalent, with its 4f electrons held in the core, so their moment and levels are left out. Its PAW file is pslibrary's, regenerated with an added f projector that was set by agreement with VASP.", "r²SCAN puts the magnetic metals Cr, Fe and Co too low in energy beside many of their compounds, so one that has been made can seem unstable, most of all where that element is among its competing phases.", "r²SCAN can give a metal moments that are too large, or that the real one lacks, and can choose the wrong order."], "values": {"filled_shells": {"Nd 5d": {"electrons_per_atom": 2.6, "centre_eV": -2.69, "lower_mark_eV": -5.2, "upper_mark_eV": -0.6}, "Co 3d": {"electrons_per_atom": 7.8, "centre_eV": -2.62, "lower_mark_eV": -4.5, "upper_mark_eV": -0.8}, "Ga 4s": {"electrons_per_atom": 1.3, "centre_eV": -7.47, "lower_mark_eV": -10.1, "upper_mark_eV": -1.8}, "Ga 4p": {"electrons_per_atom": 2.6, "centre_eV": -4.39, "lower_mark_eV": -7.4, "upper_mark_eV": -1.1}}, "states_at_the_fermi_level_per_eV_per_atom": 0.65, "mean_states_per_eV_per_atom_in_ranges_from_the_fermi_level": {"−1.5 to 0 eV": 0.95, "−0.3 to 0 eV": 0.82, "0 to 0.3 eV": 0.67, "0 to 1.5 eV": 1.02}, "shares_at_the_fermi_level_percent": {"Co 3d": 79, "Nd 5d": 6, "Ga 4p": 4, "Ga 4s": 1, "the rest": 10}, "states_at_the_fermi_level_per_eV_per_atom_of_its_element": {"Nd 5d": 0.36, "Co 3d": 0.65, "Ga 4s": 0.039, "Ga 4p": 0.27}}, "structure": {"cell": {"a": 8.408, "c": 12.302}, "sites": [["Nd", "6c", 0, 0, 0.3516], ["Co", "9d", 0.5, 0, 0.5], ["Co", "18f", 0.2833, 0, 0], ["Co", "18h", 0.1671, 0.8329, 0.1825], ["Ga", "6c", 0, 0, 0.1045]], "relaxed_in": "r²SCAN", "starting_structure": "a calculated one from the Materials Project"}, "ground_state": {"method": "r²SCAN", "program": "our DFT code", "energy_above_hull_meV_per_atom": 105, "magnetic_order_without_4f_moments": "ferromagnetic"}, "notes_on_the_results": {"notes": ["Within 1.5 eV of the Fermi level the density of states, per eV and atom and averaged over about 0.1 eV, is highest (1.60) at +0.80 eV. It stays above half of that from +0.33 to +1.38 eV. Within 1.5 eV of the Fermi level it is lowest (0.60) at +0.10 eV."]}, "run_times": {"this_property": ["Our DFT code, r²SCAN single point with density of states (19 atoms, 6×6×6 k-mesh, 11×11×11 k-mesh for the density of states, spin-polarised): 1.7 min on 16 vCPUs (AMD EPYC)."]}}